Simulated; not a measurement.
{"formula": "BaNi2Ga", "space_group": "P6_3/mmc", "property": "relaxed structure and formation energy", "method": {"name": "r²SCAN", "program": "dft", "known_error": "On alloys and other crystals with few anions or none in our tests, it missed measured formation enthalpies by 0.05 eV per atom and volumes by 1.5% on average. Its competing phases and elements may have used any of our builds. Put on one zero, their energies agreed within 0.13 meV per atom in nine of ten, but about one magnetic run in fifty ended in another state."}, "notes": ["The hull is built from a list of measured and predicted phases of these elements, in the same method. Most of those were relaxed by a learned potential and then loosely by DFT, which in a few left the potential's cell as it was.", "In our tests the cohesive energies of 22 transition metals missed by 0.4 eV per atom on average, and a compound carries its elements' errors in proportion.", "The states at the Fermi level are averaged over about 0.1 eV.", "The formation energy is relative to bcc Ba, ferromagnetic fcc Ni and α-Ga."], "caution": "Some of these results are doubtful; see the notes after them.", "values": {"formation_energy_eV_per_atom": -0.309, "energy_above_hull_meV_per_atom": 0, "cohesive_energy_eV_per_atom": 3.85, "band_gap_eV": 0.0, "states_at_fermi_level_per_eV_per_atom": 0.53, "unenhanced_sommerfeld_coefficient_mJ_per_K2_per_mol_of_atoms": 1.24, "density_g_per_cm3": 6.47, "volume_Å3_per_atom": 20.82, "magnetic_order": "none", "dimensions_of_bonding": 3, "is_polar": false, "nearest_neighbours_Å": {"Ni–Ga": 2.43, "Ba–Ni": 2.99}, "neighbours": {"Ba": "8 Ni (2 at 2.99 and 6 at 3.47 Å, the nearest two 180° apart) and 6 Ga at 3.66 Å", "Ni": "3 Ga at 2.43 Å, 3 Ni at 2.47 Å and 4 Ba (1 at 2.99 and 3 at 3.47 Å)", "Ga": "6 Ni at 2.43 Å and 6 Ba at 3.66 Å"}, "lowest_mixture_of_other_formulas": [{"formula": "Ba2Ni2Ga", "space_group": "R-3m", "share_of_atoms": 0.417, "formation_energy_eV_per_atom": -0.251, "structure_is_from": "Alexandria"}, {"formula": "Ni3Ga", "space_group": "Pm-3m", "share_of_atoms": 0.333, "formation_energy_eV_per_atom": -0.278, "structure_is_from": "the Materials Project"}, {"formula": "BaNiGa", "space_group": "P2_1/c", "share_of_atoms": 0.25, "formation_energy_eV_per_atom": -0.371, "structure_is_by_analogy": true}], "energy_above_that_mixture_meV_per_atom": -19}, "structure": {"cell": {"a": 4.188, "c": 10.967}, "sites": [["Ba", "2c", "1/3", "2/3", 0.25], ["Ni", "4f", "1/3", "2/3", 0.5229], ["Ga", "2a", 0, 0, 0]], "relaxed_in": "r²SCAN", "before_relaxation": {"source": "a guess, made by putting other elements into a known structure and scaling its cell", "space_group": "P6_3/mmc", "cell": {"a": 4.413, "c": 10.421}, "sites": [["Ba", "2c", "1/3", "2/3", 0.25], ["Ni", "4f", "1/3", "2/3", 0.5371], ["Ga", "2a", 0, 0, 0]]}}, "notes_on_the_results": {"notes": ["DFT reaches this structure both by itself and after a learned potential has taken the relaxation's first steps. No distortion of lower symmetry was looked for, except any that an order of spins or orbitals brings, so the crystal may be unstable against one.", "Another structure of this formula, one from OQMD in space group R-3m, lies 4 meV per atom below the crystal, which counts as a tie, and has nearly the same volume.", "No lower state came from starting with parallel or opposed spins."]}, "run_times": {"relaxation_and_ground_state": ["The learned potential PET-OMat, first guess at the structure, which DFT may not use (8 atoms): 9 s on 4 vCPUs (AMD EPYC).", "r²SCAN single point, 11 runs (8 atoms): from 7 s (400 k-points, light settings) to 22 s (324 k-points, spin-polarised, light settings) on 4 vCPUs (AMD EPYC), summing to 2.5 min.", "r²SCAN single point, 2 runs (16 atoms, 200 k-points, spin-polarised, light settings): 17 s each on 16 vCPUs (AMD EPYC).", "r²SCAN relaxation, 2 runs (8 atoms, 5 steps): 11 s (108 k-points) and 17 s (324 k-points) on 4 vCPUs (AMD EPYC).", "r²SCAN single point with band energies (8 atoms, 400 k-points, bands at 128 k-points): 27 s on 4 vCPUs (AMD EPYC).", "Together these used 23 vCPU-minutes."]}}